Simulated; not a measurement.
{"formula": "C13H16AgBrN2", "space_group": "P-1", "property": "spin–orbit splittings at the band edges", "method": {"name": "r²SCAN with spin–orbit coupling", "program": "dft", "known_error": "In our tests on 11 semiconductors with no atom heavier than tellurium, r²SCAN's split-off energies were typically 5% under the measured ones (in Carrier and Wei, arXiv:cond-mat/0403409), while its gaps are usually too narrow, and its spin splittings have had only one test against measurement (Sakano et al., arXiv:1205.3005)."}, "notes": ["The bands, and so the gap, were made self-consistent with spin–orbit coupling, with no atom moved.", "The crystal has an inversion, which with time reversal keeps every level twofold, so no band's spins are split.", "Coordinates of k are in the reciprocal axes of the conventional cell.", "The remaining notes are on the crystal's structure and ground state.", "r²SCAN+rVV10 puts Cu's and Ag's filled d levels too high, so such a compound's gap is typically 0.6 to 1.1 eV too narrow, and can close."], "structure": {"cell": {"a": 8.039, "b": 9.325, "c": 10.105, "alpha": 84.2, "beta": 72.64, "gamma": 67.39}, "sites": [["Ag", "2i", 0.2432, 0.0962, 0.105], ["C", "2i", 0.0008, 0.2859, 0.1916], ["C", "2i", 0.0083, 0.1288, 0.6463], ["C", "2i", 0.0157, 0.2687, 0.434], ["C", "2i", 0.0774, 0.803, 0.4577], ["C", "2i", 0.1103, 0.6267, 0.018], ["C", "2i", 0.183, 0.1275, 0.6427], ["C", "2i", 0.1877, 0.2769, 0.4298], ["C", "2i", 0.238, 0.5368, 0.6553], ["C", "2i", 0.2644, 0.8075, 0.4503], ["C", "2i", 0.2736, 0.5084, 0.7802], ["C", "2i", 0.2772, 0.0456, 0.7513], ["C", "2i", 0.2699, 0.2024, 0.5339], ["C", "2i", 0.2777, 0.3678, 0.3215], ["N", "2i", 0.0696, 0.6622, 0.6743], ["N", "2i", 0.1258, 0.6173, 0.8717], ["H", "2i", -0.0378, 0.6754, 0.0754], ["H", "2i", 0.0627, 0.9279, 0.2694], ["H", "2i", 0.1751, 0.51, 0.0543], ["H", "2i", 0.1817, 0.6996, 0.0336], ["H", "2i", 0.1794, 0.4875, 0.3183], ["H", "2i", 0.1805, 1.0145, 0.8396], ["H", "2i", 0.2791, 0.8134, 0.5533], ["H", "2i", 0.3137, 0.4793, 0.5562], ["H", "2i", 0.2829, 0.9078, 0.3916], ["H", "2i", 0.3359, 0.1161, 0.7892], ["H", "2i", 0.3786, 0.7037, 0.3968], ["H", "2i", 0.3245, 0.3173, 0.2176], ["H", "2i", 0.3862, 0.4197, 0.8133], ["H", "2i", 0.4013, 0.3713, 0.3431], ["H", "2i", 0.405, 0.2043, 0.5311], ["H", "2i", 0.3955, 0.938, 0.7101], ["Br", "2i", 0.4458, 0.8125, 0.0447]], "relaxed_in": "r²SCAN+rVV10", "starting_structure": "a measured one from the Crystallography Open Database"}, "values": {"r²SCAN_gap_without_the_coupling_eV": 3.54, "r²SCAN_gap_with_the_coupling_eV": 3.52, "valence_top_at": "zone-boundary point k = (0.5, 0, 0.5)", "conduction_bottom_at": "zone-boundary point k = (0, 0, 0.5)", "valence_spin_splitting_meV": 0, "valence_spin_splitting_coefficient_α_eV_Å": 0, "conduction_spin_splitting_meV": 0, "conduction_spin_splitting_coefficient_α_eV_Å": 0}, "ground_state": {"method": "r²SCAN+rVV10", "program": "dft", "energy_above_hull_meV_per_atom": 172, "magnetic_order": "none"}, "notes_on_the_results": {"notes": ["Without the coupling, neither edge is a threefold level that lies clear of the other bands, so no split-off energy is given."]}, "run_times": {"this_property": ["r²SCAN single point, 2 runs (66 atoms): 13 s (18 k-points) and 26 s (75 k-points) on 16 vCPUs.", "r²SCAN single point with band energies, 3 runs (66 atoms, 18 k-points): from 15 s (bands at 45 k-points) to 39 s (bands at 30 k-points) on 16 vCPUs, summing to 71 s.", "r²SCAN+SOC single point with band energies (66 atoms, 18 k-points, with a search for the band edges over many further k-points): 18 s on 16 vCPUs (AMD EPYC).", "Together these used 34 vCPU-minutes."]}}